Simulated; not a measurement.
{"formula": "Eu2Co2GeC", "space_group": "Immm", "property": "orbital make-up of the electronic states", "method": {"name": "r²SCAN, with Löwdin's projections of the states", "program": "our DFT code", "known_error": "In our tests on 61 crystals, our DFT code and VASP agreed within 0.05 eV on a centre and 1 point on a share nine times in ten, but another choice of orbitals often changes a share by 10 to 60% of itself, and typically moves a centre by 0.1 eV, or by 0.3 for an early metal's d and 0.7 for a metal's p."}, "notes": ["Our DFT code projects the states on free atoms' orbitals, made orthogonal by Löwdin's method, and our own script averages over energy, so counts and shares are approximate.", "A shell's centre is the mean energy of the middle 80% of its filled states, over all its element's atoms, and its marks are the means around their 10% and 90% points. Its count includes its share of the bonds, so a formally empty shell has one too.", "Energies are from the Fermi level, and states are counted down to −12 eV, or −17 for Eu 5d, Ge 4s, Ge 4p and C 2p. A shell may have gaps between its marks, so its centre is a mean and needn't be a level. Weight in a distant band can pull a mark far out, and the centre too.", "Densities of states are of both spins, and are converged to about 5%, except beside narrow peaks and in dips. Those at the Fermi level are averaged over about 0.1 eV, so beside a steep edge they take in its tail.", "The rest of the states lies in shells that aren't named, such as most elements' outer s, or in no orbital, as between the atoms. Most metals' empty p shells aren't projected on, so their neighbours' counts and shares take in part of that weight.", "The d shell of Eu is wide enough to take in part of the neighbours' states, so its weight in the filled states and at the Fermi level can be too high.", "These states are calculated without spin–orbit coupling, which would split Eu 4f.", "The remaining notes are on the crystal's structure and ground state.", "r²SCAN puts Eu's filled 4f levels too high, which narrows the gap of a compound of divalent Eu or closes it, and its volume can be 5% too small. It also binds trivalent Eu too weakly, by about 0.6 eV for each Eu atom beyond its usual error, in our test against measurement. r²SCAN puts the magnetic metals Cr, Fe and Co too low in energy beside many of their compounds, so one that has been made can seem unstable, most of all where that element is among its competing phases.", "A non-collinear magnetic order, of which none was calculated, may be lower.", "r²SCAN can give a metal moments that are too large, or that the real one lacks, and can choose the wrong order."], "caution": "The crystal's structure or ground state is in some doubt; see the notes after the results.", "values": {"filled_shells": {"Eu 5d": {"electrons_per_atom": 1.6, "centre_eV": null, "lower_mark_eV": null, "upper_mark_eV": -0.6}, "Eu 4f": {"electrons_per_atom": 6.8, "centre_eV": -0.3, "lower_mark_eV": -0.5, "upper_mark_eV": -0.2}, "Co 3d": {"electrons_per_atom": 7.8, "centre_eV": -2.06, "lower_mark_eV": -4.1, "upper_mark_eV": -0.8}, "Ge 4s": {"electrons_per_atom": 1.4, "centre_eV": -9.02, "lower_mark_eV": -9.4, "upper_mark_eV": -6.3}, "Ge 4p": {"electrons_per_atom": 3.1, "centre_eV": -2.89, "lower_mark_eV": -4.6, "upper_mark_eV": -0.8}, "C 2p": {"electrons_per_atom": 3.2, "centre_eV": -3.45, "lower_mark_eV": -4.9, "upper_mark_eV": -1.1}}, "states_at_the_fermi_level_per_eV_per_atom": 0.74, "mean_states_per_eV_per_atom_in_ranges_from_the_fermi_level": {"−1.5 to 0 eV": 2.32, "−0.3 to 0 eV": 4.19, "0 to 0.3 eV": 0.43, "0 to 1.5 eV": 0.7}, "shares_at_the_fermi_level_percent": {"Eu 4f": 68, "Co 3d": 16, "Eu 5d": 6, "Ge 4p": 5, "C 2p": 3, "the rest": 2}, "states_at_the_fermi_level_per_eV_per_atom_of_its_element": {"Eu 5d": 0.14, "Eu 4f": 1.5, "Co 3d": 0.35, "Ge 4s": 0.01, "Ge 4p": 0.22, "C 2p": 0.12}}, "structure": {"cell": {"a": 4.041, "b": 6.013, "c": 9.057}, "sites": [["Eu", "4i", 0, 0, 0.3113], ["Co", "4g", 0, 0.2069, 0], ["Ge", "2b", 0, 0.5, 0.5], ["C", "2d", 0.5, 0, 0.5]], "relaxed_in": "r²SCAN", "starting_structure": "a calculated one, made by putting other elements into a structure from the Materials Project or the Crystallography Open Database and relaxing it with the learned potential PET-OMat"}, "ground_state": {"method": "r²SCAN", "program": "our DFT code", "energy_above_hull_meV_per_atom": 62, "magnetic_order": "antiferromagnetic"}, "notes_on_the_results": {"notes": ["Part of Eu 5d lies far down, among the s bands, which pull its lower mark down to −9.3 eV, and can pull its centre too, which comes out at −2.94 eV, so neither is given as a value.", "Within 1.5 eV of the Fermi level the density of states, per eV and atom and averaged over about 0.1 eV, is highest (7.98) at −0.30 eV. It stays above half of that from −0.42 to −0.18 eV. Within 1.5 eV of the Fermi level it is lowest (0.43) at +0.30 eV.", "The remaining notes are on the crystal's structure and ground state.", "In its magnetic order, a distortion shifts atoms by up to 0.03 Å, which is averaged out in the structure that is given."]}, "run_times": {"this_property": ["Our DFT code, r²SCAN single point with density of states (12 atoms, 10×10×10 k-mesh, 18×18×18 k-mesh for the density of states, spin-polarised): 18 min on 16 vCPUs (Intel Xeon)."]}}